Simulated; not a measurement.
{"formula": "Zr2Ni2Sn", "space_group": "P4_2/mnm", "property": "shifts of the vibrations at Γ with pressure", "method": {"name": "harmonic modes at Γ, from force constants by perturbation theory in r²SCAN, in cells with 2% less and more volume, with the shape and atoms relaxed", "program": "The DFT code, with our own scripts for the modes and their slopes", "known_error": "In our only test on a metal, Sb, the slope was nearly twice the measured one, while in 14 insulators without moments, half of 62 measured slopes, all under 10 cm⁻¹ per GPa, were met within 0.4."}, "notes": ["A Grüneisen parameter is −d ln ν/d ln V, and a slope is that times the frequency over the bulk modulus, both at zero pressure and 0 K.", "In our tests, two codes' Grüneisen parameters differed by up to 0.15 for lines above 170 cm⁻¹, and mostly by up to 0.4 for those from 90 to 150, and none under 90 was compared. For a line near 90 cm⁻¹ that pressure softens fast, they were −5.9 and −4.4.", "In our tests on 20 non-magnetic metals in r²SCAN, 1.5 times the k-points along each axis changed the highest line's Grüneisen parameter by 3% or less in 18, and by 10 and 14% in the other two.", "The k-points can move a metal's low modes far: in our tests a denser mesh raised one by half in one metal, and made a large imaginary one real in another.", "The values leave out spin–orbit coupling."], "caution": "Some of these results are doubtful; see the notes after them.", "values": {"highest_mode_slope_cm-1_per_GPa": 2.6, "highest_mode_gruneisen_parameter": 1.49, "least_gruneisen_parameter_of_modes_from_50_cm-1": 1.0, "modes": [{"frequency_cm-1": 86, "symmetry": "B1g", "allowed_in": "Raman", "gruneisen_parameter": 1.0, "slope_cm-1_per_GPa": 0.6, "kinetic_energy_and_motion": "Sn 63%, Zr 33%"}, {"frequency_cm-1": 94, "symmetry": "A1g", "allowed_in": "Raman", "gruneisen_parameter": 1.6, "slope_cm-1_per_GPa": 1.1, "kinetic_energy_and_motion": "Ni 62%, Zr 38%"}, {"frequency_cm-1": 102, "symmetry": "Eu", "allowed_in": "infrared", "gruneisen_parameter": 2.1, "slope_cm-1_per_GPa": 1.5, "kinetic_energy_and_motion": "Sn 48%, Zr 34%, Ni 18%"}, {"frequency_cm-1": 104, "symmetry": "A1u", "allowed_in": "neither Raman nor infrared", "gruneisen_parameter": 1.7, "slope_cm-1_per_GPa": 1.2, "kinetic_energy_and_motion": "Sn 100%"}, {"frequency_cm-1": 109, "symmetry": "Eg", "allowed_in": "Raman", "gruneisen_parameter": 2.1, "slope_cm-1_per_GPa": 1.6, "kinetic_energy_and_motion": "Zr 67%, Ni 27%"}, {"frequency_cm-1": 112, "symmetry": "Eu", "allowed_in": "infrared", "gruneisen_parameter": 2.0, "slope_cm-1_per_GPa": 1.5, "kinetic_energy_and_motion": "Zr 90%"}, {"frequency_cm-1": 114, "symmetry": "Eg", "allowed_in": "Raman", "gruneisen_parameter": 1.9, "slope_cm-1_per_GPa": 1.6, "kinetic_energy_and_motion": "Sn 66%, Zr 30%"}, {"frequency_cm-1": 116, "symmetry": "A2u", "allowed_in": "infrared", "gruneisen_parameter": 1.6, "slope_cm-1_per_GPa": 1.3, "kinetic_energy_and_motion": "Sn 67%, Ni 27%"}, {"frequency_cm-1": 117, "symmetry": "Eu", "allowed_in": "infrared", "gruneisen_parameter": 2.1, "slope_cm-1_per_GPa": 1.7, "kinetic_energy_and_motion": "Zr 47%, Ni 44%"}, {"frequency_cm-1": 125, "symmetry": "B1g", "allowed_in": "Raman", "gruneisen_parameter": 1.8, "slope_cm-1_per_GPa": 1.6, "kinetic_energy_and_motion": "Zr 52%, Ni 46%"}, {"frequency_cm-1": 126, "symmetry": "B2g", "allowed_in": "Raman", "gruneisen_parameter": 1.7, "slope_cm-1_per_GPa": 1.5, "kinetic_energy_and_motion": "Sn 88%"}, {"frequency_cm-1": 130, "symmetry": "B1u", "allowed_in": "neither Raman nor infrared", "gruneisen_parameter": 1.9, "slope_cm-1_per_GPa": 1.7, "kinetic_energy_and_motion": "Zr 79%, Ni 21%"}, {"frequency_cm-1": 134, "symmetry": "A1g", "allowed_in": "Raman", "gruneisen_parameter": 1.0, "slope_cm-1_per_GPa": 0.9, "kinetic_energy_and_motion": "Zr 87%"}, {"frequency_cm-1": 135, "symmetry": "Eg", "allowed_in": "Raman", "gruneisen_parameter": 1.6, "slope_cm-1_per_GPa": 1.6, "kinetic_energy_and_motion": "Sn 84%, Ni 16%"}, {"frequency_cm-1": 143, "symmetry": "A2g", "allowed_in": "neither Raman nor infrared", "gruneisen_parameter": 1.7, "slope_cm-1_per_GPa": 1.7, "kinetic_energy_and_motion": "Zr 96%"}, {"frequency_cm-1": 145, "symmetry": "Eu", "allowed_in": "infrared", "gruneisen_parameter": 1.7, "slope_cm-1_per_GPa": 1.7, "kinetic_energy_and_motion": "Sn 64%, Ni 24%"}, {"frequency_cm-1": 153, "symmetry": "Eg", "allowed_in": "Raman", "gruneisen_parameter": 2.3, "slope_cm-1_per_GPa": 2.5, "kinetic_energy_and_motion": "Ni 69%, Zr 29%"}, {"frequency_cm-1": 153, "symmetry": "A2g", "allowed_in": "neither Raman nor infrared", "gruneisen_parameter": 1.6, "slope_cm-1_per_GPa": 1.7, "kinetic_energy_and_motion": "Zr 53%, Ni 47%"}, {"frequency_cm-1": 156, "symmetry": "A1u", "allowed_in": "neither Raman nor infrared", "gruneisen_parameter": 1.9, "slope_cm-1_per_GPa": 2.1, "kinetic_energy_and_motion": "Ni 100%"}, {"frequency_cm-1": 157, "symmetry": "B1u", "allowed_in": "neither Raman nor infrared", "gruneisen_parameter": 1.9, "slope_cm-1_per_GPa": 2.1, "kinetic_energy_and_motion": "Ni 80%, Zr 20%"}, {"frequency_cm-1": 159, "symmetry": "B1g", "allowed_in": "Raman", "gruneisen_parameter": 1.9, "slope_cm-1_per_GPa": 2.1, "kinetic_energy_and_motion": "Zr 48%, Ni 41%"}, {"frequency_cm-1": 162, "symmetry": "Eg", "allowed_in": "Raman", "gruneisen_parameter": 1.4, "slope_cm-1_per_GPa": 1.6, "kinetic_energy_and_motion": "Ni 89%"}, {"frequency_cm-1": 166, "symmetry": "B2g", "allowed_in": "Raman", "gruneisen_parameter": 2.1, "slope_cm-1_per_GPa": 2.4, "kinetic_energy_and_motion": "Ni 63%, Zr 26%"}, {"frequency_cm-1": 169, "symmetry": "B2u", "allowed_in": "neither Raman nor infrared", "gruneisen_parameter": 1.9, "slope_cm-1_per_GPa": 2.2, "kinetic_energy_and_motion": "Ni 100%"}, {"frequency_cm-1": 169, "symmetry": "Eg", "allowed_in": "Raman", "gruneisen_parameter": 1.9, "slope_cm-1_per_GPa": 2.2, "kinetic_energy_and_motion": "Ni 72%, Sn 18%"}, {"frequency_cm-1": 169, "symmetry": "A2u", "allowed_in": "infrared", "gruneisen_parameter": 2.3, "slope_cm-1_per_GPa": 2.8, "kinetic_energy_and_motion": "Zr 67%, Ni 32%"}, {"frequency_cm-1": 173, "symmetry": "Eu", "allowed_in": "infrared", "gruneisen_parameter": 2.45, "slope_cm-1_per_GPa": 2.9, "kinetic_energy_and_motion": "Ni 54%, Zr 30%, Sn 16%"}, {"frequency_cm-1": 178, "symmetry": "B2g", "allowed_in": "Raman", "gruneisen_parameter": 1.54, "slope_cm-1_per_GPa": 1.9, "kinetic_energy_and_motion": "Zr 62%, Ni 37%"}, {"frequency_cm-1": 179, "symmetry": "A2u", "allowed_in": "infrared", "gruneisen_parameter": 1.93, "slope_cm-1_per_GPa": 2.4, "kinetic_energy_and_motion": "Zr 71%, Ni 26%"}, {"frequency_cm-1": 182, "symmetry": "A2g", "allowed_in": "neither Raman nor infrared", "gruneisen_parameter": 2.12, "slope_cm-1_per_GPa": 2.7, "kinetic_energy_and_motion": "Zr 52%, Ni 48%"}, {"frequency_cm-1": 182, "symmetry": "Eu", "allowed_in": "infrared", "gruneisen_parameter": 2.19, "slope_cm-1_per_GPa": 2.8, "kinetic_energy_and_motion": "Ni 51%, Zr 43%"}, {"frequency_cm-1": 191, "symmetry": "Eu", "allowed_in": "infrared", "gruneisen_parameter": 1.94, "slope_cm-1_per_GPa": 2.6, "kinetic_energy_and_motion": "Zr 51%, Ni 38%"}, {"frequency_cm-1": 198, "symmetry": "B1g", "allowed_in": "Raman", "gruneisen_parameter": 2.01, "slope_cm-1_per_GPa": 2.8, "kinetic_energy_and_motion": "Zr 66%, Sn 24%"}, {"frequency_cm-1": 205, "symmetry": "Eu", "allowed_in": "infrared", "gruneisen_parameter": 1.92, "slope_cm-1_per_GPa": 2.7, "kinetic_energy_and_motion": "Zr 48%, Ni 35%, Sn 17%"}, {"frequency_cm-1": 205, "symmetry": "B2g", "allowed_in": "Raman", "gruneisen_parameter": 1.61, "slope_cm-1_per_GPa": 2.3, "kinetic_energy_and_motion": "Zr 95%"}, {"frequency_cm-1": 207, "symmetry": "B1u", "allowed_in": "neither Raman nor infrared", "gruneisen_parameter": 1.76, "slope_cm-1_per_GPa": 2.5, "kinetic_energy_and_motion": "Zr 99%"}, {"frequency_cm-1": 210, "symmetry": "A1g", "allowed_in": "Raman", "gruneisen_parameter": 2.39, "slope_cm-1_per_GPa": 3.5, "kinetic_energy_and_motion": "Zr 61%, Ni 39%"}, {"frequency_cm-1": 213, "symmetry": "Eg", "allowed_in": "Raman", "gruneisen_parameter": 2.32, "slope_cm-1_per_GPa": 3.4, "kinetic_energy_and_motion": "Zr 59%, Ni 23%, Sn 18%"}, {"frequency_cm-1": 235, "symmetry": "A1g", "allowed_in": "Raman", "gruneisen_parameter": 2.01, "slope_cm-1_per_GPa": 3.3, "kinetic_energy_and_motion": "Ni 86%"}, {"frequency_cm-1": 237, "symmetry": "B1u", "allowed_in": "neither Raman nor infrared", "gruneisen_parameter": 1.59, "slope_cm-1_per_GPa": 2.6, "kinetic_energy_and_motion": "Ni 99%"}, {"frequency_cm-1": 238, "symmetry": "A2u", "allowed_in": "infrared", "gruneisen_parameter": 1.91, "slope_cm-1_per_GPa": 3.2, "kinetic_energy_and_motion": "Ni 88%"}, {"frequency_cm-1": 251, "symmetry": "B2g", "allowed_in": "Raman", "gruneisen_parameter": 1.49, "slope_cm-1_per_GPa": 2.6, "kinetic_energy_and_motion": "Ni 91%"}], "bulk_modulus_GPa": 144, "percent_change_of_axes_for_1_percent_of_volume": {"a": 0.32, "c": 0.36}}, "structure": {"cell": {"a": 7.067, "c": 6.82}, "sites": [["Zr", "4f", 0.1556, 0.1556, 0], ["Zr", "4g", 0.3178, 0.6822, 0], ["Ni", "8j", 0.3743, 0.3743, 0.215], ["Sn", "4d", 0, 0.5, 0.25]], "relaxed_in": "r²SCAN", "starting_structure": "a calculated one from the Materials Project"}, "ground_state": {"method": "r²SCAN", "program": "dft", "energy_above_hull_meV_per_atom": 37, "magnetic_order": "none"}, "notes_on_the_results": {"notes": ["If it's really a metal, free electrons largely hide the infrared lines.", "A separate calculation of its harmonic spectrum, by frozen waves, found no imaginary mode at its own wavevectors."]}, "run_times": {"this_property": ["r²SCAN relaxation in a fixed cell, 5 runs (20 atoms, 250 k-points): from 19 s (1 step) to 78 s (4 steps) on 16 vCPUs (Intel Xeon), summing to 4.0 min.", "r²SCAN DFPT Γ-point phonons with their ground state, 3 runs (20 atoms, 250 k-points): 67 to 92 min each on 16 vCPUs, summing to 3.8 h.", "Together these used 62 vCPU-hours."]}}